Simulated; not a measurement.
{"formula": "NbRhPt4", "space_group": "Cmmm", "property": "surface energy and work function", "of": {"face": "(0 0 1)", "terminations": ["RhPt2, with NbPt2 at 1.97 Å beneath it as cut", "NbPt2, with RhPt2 at 1.97 Å beneath it as cut"]}, "method": {"name": "r²SCAN on a slab", "program": "dft", "known_error": "In our r²SCAN tests, work functions were 0.2 eV too low on average and up to 0.7 (37 faces of 16 crystals), and five elements' mean surface energies within 21% of measurement; compounds' are untested."}, "notes": ["The surface stress is rough: in our test on one face of a metal, it went from 0.8 to 1.9 N/m with the mesh and the thickness.", "The cut breaks 25.8 Pt–Pt (2.78 to 2.89 Å), 8.6 Nb–Pt (2.77 Å), 8.6 Nb–Rh (2.78 Å) and 8.6 Rh–Pt (2.73 Å) bonds per nm², for the two new faces together.", "The slab's two sides differ, so its energy and stress are their means, and any pair of numbers is in the order of the terminations.", "The slab is bare and stoichiometric. A learned potential (PET-OMat) chose its cut and starting positions, from which r²SCAN relaxed it, with its middle held. A reconstruction may have been missed, and no other thickness was tried.", "The values leave out spin–orbit coupling."], "caution": "Some of these results are doubtful; see the notes after them.", "values": {"mean_surface_energy_J_per_m2": 2.29, "work_function_eV": [5.18, 5.02], "mean_tensile_surface_stress_averaged_over_directions_N_per_m": 2.9, "outer_atoms_move_out_from_slab_middle_A": [{"Rh": -0.08, "Pt": -0.1}, {"Nb": -0.11, "Pt": 0.01}]}, "structure": {"cell": {"a": 3.908, "b": 11.898, "c": 3.942}, "sites": [["Nb", "2a", 0, 0, 0], ["Rh", "2c", 0.5, 0, 0.5], ["Pt", "4i", 0, 0.3416, 0], ["Pt", "4j", 0, 0.1638, 0.5]], "relaxed_in": "r²SCAN", "starting_structure": "a guess, made by putting other elements into another crystal's structure, and relaxing or resizing it with learned potentials", "slab": {"atoms": 18, "thickness_A": 11.8, "surface_cell": {"a": 3.91, "b": 6.26, "gamma": 108.2}}}, "ground_state": {"method": "r²SCAN", "program": "dft", "energy_above_hull_meV_per_atom": 0, "magnetic_order": "ferromagnetic", "kind_of_order_is_decided_in_this_method": false}, "notes_on_the_results": {"notes": ["The slab loses the crystal's weak moments, of up to 0.21 μB, so its energy is counted from the crystal without them. A run can lose moments even where they would lower its energy, so a slab with moments may be lower.", "The remaining notes are on the crystal's structure and ground state.", "The magnetic order is undecided, since the lowest states are too close to rank with confidence. DFT often gives a metal weak moments that the real one lacks, so this one's may not be real.", "The moments vanish in a run with spin–orbit coupling, so the magnetic order that is given may exist only without it."]}, "run_times": {"this_property": ["The learned potential PET-OMat, first guess at the structure, which DFT may not use (6 atoms): 7 s on 4 vCPUs (Intel Xeon).", "The learned potential PET-OMat, screening and relaxations of candidate slabs, 3 runs (at most 96 atoms): from 28 s (1 face) to 94 s (13 faces) on 16 vCPUs, summing to 2.5 min.", "r²SCAN relaxation in a fixed cell, 7 runs (spin-polarised, cell with vacuum): from 30 s (12 atoms, 100 k-points, 5 steps) to 5.1 min (36 atoms, 30 k-points, 6 steps) on 16 vCPUs, summing to 13 min.", "r²SCAN single point, 2 runs: 94 s (6 atoms, 2,156 k-points) and 95 s (12 atoms, 196 k-points, cell with vacuum) on 4 vCPUs (Intel Xeon).", "r²SCAN single point, 12 runs: from 20 s (6 atoms, 3,332 k-points, spin-polarised) to 81 s (18 atoms, 196 k-points, spin-polarised, cell with vacuum) on 16 vCPUs, summing to 8.0 min.", "Together these used 6.5 vCPU-hours.", "These runs were for 4 cuts of its faces together."]}}